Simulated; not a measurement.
{"formula": "Rh2AgZn3", "space_group": "P4/mmm", "property": "optical response and colour of a metal", "method": {"name": "r²SCAN", "program": "dft", "known_error": "In our tests on 21 metals, its reflectance near 633 nm missed the measured one by 4 percentage points in the median, but by 19 to 28 in copper, TiN and AuAl₂, and in an earlier test by 38 in VN."}, "notes": ["The spectrum is that of independent particles, without local fields or spin–orbit coupling. The free electrons' damping isn't calculated, but taken as 0.1 eV. The transitions between bands are smeared by 0.1 eV, and their lifetimes, which would smooth peaks and dips, are left out.", "A reflectance is a flat surface's at normal incidence, and the colour is that of its mirror reflection in daylight. They and ε are means over polarisations. The film is free-standing and has that mean ε, and the sunlight is AM1.5G. The sphere is far smaller than the wavelength, and a value for a range is a mean over photon energy.", "The lowest plasmon is taken as the first energy at which ε₁ rises through zero with an ε₂ under 2, or under 5 if that zero is sharp. The strongest peak of energy loss can lie far higher. Over 8 eV ε₁ often grazes zero, so the plasmon can be many eV wide, and another zero could have counted. Its energy hasn't been tested against measurement."], "values": {"unscreened_plasma_energy_of_free_electrons_eV": 5.32, "least_unscreened_plasma_energy_over_polarisations_eV": 4.62, "polarisation_of_plasmon_and_onset": "across c", "lowest_plasmon_eV": 12.4, "interband_onset_eV": null, "reflectance_percent": {"450 nm": 51, "550 nm": 57, "633 nm": 58, "650 nm": 57}, "permittivity_at_633_nm": {"ε1": -4.3, "ε2": 20}, "interband_ε2": {"0.5 eV": 30, "0.75 eV": 27, "1 eV": 27, "1.25 eV": 25, "1.5 eV": 21, "2 eV": 20, "3 eV": 9.9, "5 eV": 6.5}, "plasmonic_quality_−ε1/ε2_at_633_nm": 0.21, "colour_CIELAB": {"L*": 80, "a*": -1, "b*": 5, "C*": 5}, "sunlight_absorbed_by_an_opaque_piece_percent": 40, "daylight_through_a_10_nm_film_percent": 26, "width_of_hyperbolic_range_eV": 0.0, "absorption_of_a_small_sphere_in_water_um2_per_um3": {"400 to 700 nm": 20, "700 to 1350 nm": 5.9}, "mean_interband_ε2_from_800_to_2500_nm": 26}, "structure": {"cell": {"a": 3.062, "c": 8.955}, "sites": [["Rh", "2g", 0, 0, 0.3356], ["Ag", "1a", 0, 0, 0], ["Zn", "1d", 0.5, 0.5, 0.5], ["Zn", "2h", 0.5, 0.5, 0.1868]], "relaxed_in": "r²SCAN", "starting_structure": "a calculated one from the Alexandria database"}, "ground_state": {"method": "r²SCAN", "program": "dft", "energy_above_hull_meV_per_atom": 20, "magnetic_order": "none"}, "notes_on_the_results": {"notes": ["The free electrons' plasma energy is 5.32 eV (5.6 across c and 4.6 along c). The plasmon is given for light polarised across c, where the crystal conducts best. That polarisation's ε₁ first rises through zero at 4.08 eV, but with an ε₂ of 5.9 that is too damped to count as a plasmon. The lowest zero that is sharp, or has little loss, is the plasmon at 12.40 eV.", "Up to 8 eV, the mean ε₂ of the transitions between bands has a local peak of 11 at 4.6 eV. For light polarised across c, the ε₂ of the transitions between bands is already over 1 at 0.3 eV, the lowest energy that is looked at, so no onset is given. A clear window, in which it stays under 1 just above the plasmon, is looked for only where the plasmon lies under 5 eV.", "At 633 nm, depending on the polarisation, it reflects 61% across c and 52% along c, a contrast of 9 points.", "Between 0.5 and 5 eV, a small sphere of it in water absorbs with its most prominent peak at 3.82 eV, where its cross-section for each volume is 51 μm² per μm³ and ε is −1.3 + 6.5i for the polarisation that absorbs most. By 5 eV that cross-section has risen further, to 65. The sphere's plasmon needs ε₁ near −3.5 and a small ε₂.", "From 4.55 eV to 6.22 eV, ε₁ is negative for one polarisation and positive for another, and that is the widest of several such stretches. But to count as hyperbolic it has to be larger in size than ε₂ in both, and no such range is 0.05 eV wide. Within that stretch it comes nearest at 5.84 eV, where ε is 1.2 + 6.0i across c and −1.2 + 4.8i along c.", "The remaining notes are on the crystal's structure and ground state.", "The crystal lies 20 meV per atom above another structure of this formula, one from Alexandria in space group Cmmm."]}, "run_times": {"this_property": ["r²SCAN single point with independent-particle optics (6 atoms, 726 k-points, 363-point k-mesh for the optics, 83 bands, k·p interpolation between the k-points): 60 s on 4 vCPUs (Intel Xeon)."]}}